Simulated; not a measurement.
{"material": "P6₃/mmc Zr₃Al₃C₅(0001) on I4₁/amd Sn(101)", "family": "joints between two conductors", "design": {"substrate": "Sn", "film": "Zr3Al3C5", "fit": 1}, "method": "One abrupt interface between two stoichiometric slabs in vacuum, at 0 K, with the film strained to the substrate. Indices are on the axes of each space group's standard setting. Each crystal was relaxed beforehand in r²SCAN+rVV10 in VASP. The learned potential PET-MAD ranked its faces and endings, and with D3 chose the arrangement, and but for magnetic metals and some other magnets set the film's thinning and inner displacements and each slab's far face, which DFT holds as they are. r²SCAN+rVV10 in our DFT code (PAW, 480 eV, dipole correction) relaxed up to 6 Å on each side of the interface, and the same atoms of each slab alone, for up to three pairs of endings. The values are those of the pair with the highest work of separation less the cost of its two cuts, which is the potential's less what the bare slabs gain in DFT.", "check_against_measurements": {"summary": "The works were compared with published values for 30 pairs. The 6 pairs of solid elements, whose values rest on estimated surface energies, were 0.27 J/m² off (root mean square), but the 24 of a metal on a carbide, nitride or boride, mostly measured as liquid drops and then raised by 28% (the median by which the solid metals' calculated surface energies exceed their liquids' measured surface tensions), were 1.3 J/m² too high on average, and their differences hardly beat predicting none (1.15 against 1.26 J/m²). The work functions of 41 faces, nearly all of elements, were 0.31 eV off, and 0.11 eV too low on average. Works between other compounds, and the distance, are unchecked. About a fifth of the library was added after this comparison: most of its magnets, ordered alloys and semimetals, every crystal of over 24 atoms, and those with Pr, Nd or a noble gas.", "properties": {"work of separation": {"bar": "missed, with an error in a change of 1.18 J/m², against a bar of 0.45 and 1.44 for predicting no change", "least_change_taken_as_resolved": "1.45 J/m²"}, "contact potential": {"bar": "missed, with an error in a change of 0.41 eV, against a bar of 0.30 and 0.82 for predicting no change", "least_change_taken_as_resolved": "0.45 eV"}}}, "warnings": ["Nothing tests whether the two crystals would react, or whether this interface could be grown. Other faces, endings or oxygen contents can give very different values."], "caution": "Some of these results are doubtful; see the notes after them.", "substrate": {"formula": "Sn", "space_group": "I4_1/amd", "lattice_lengths_A": [5.836, 5.836, 3.185], "face": "(101)", "cells_in_the_ending": 1, "outer_planes_before_relaxing": "Sn, Sn at 0.7 Å, Sn at 2.8 Å", "bare_work_function_eV": 4.12}, "film": {"formula": "Zr3Al3C5", "space_group": "P6_3/mmc", "lattice_lengths_A": [3.344, 3.344, 27.586], "face": "(0001)", "cells_in_the_ending": 1, "outer_planes_before_relaxing": "Al, C at 0.7 Å, Zr at 2.3 Å", "note": "The lattice lengths are the unstrained crystal's, and the bare levels the strained film's.", "bare_work_function_eV": 2.8}, "fit": "4 cells of Zr₃Al₃C₅(0001) on 2 of Sn(101), with [1-100] along [010], in 38.8 Å² and 64 atoms; the film is strained by +0.8% and −0.6% in the plane and +0.1% along its normal", "values": {"work_of_separation_J_per_m2": 2.0, "shortest_distance_across_A": 2.73, "contact_potential_eV": -1.32}, "standard_errors": {}, "definitions": {"work_of_separation_J_per_m2": "The energy to part the interface into two relaxed slabs, with the film still strained.", "shortest_distance_across_A": "The shortest distance between an atom of the substrate and one of the film.", "contact_potential_eV": "The film's work function less the substrate's, on the bare faces that join."}, "search": ["the learned potential PET-MAD, with D3's dispersion, relaxed 32 placings of 2 pairs of endings, and has a work of separation of 1.86 J/m² for this one", "Sn ends, before relaxing and in one cell of its face, in Sn, Sn at 0.7 Å, Sn at 2.8 Å", "Zr₃Al₃C₅ ends, before relaxing and in one cell of its face, in Al, C at 0.7 Å, Zr at 2.3 Å"], "other_endings": ["in the same DFT with Zr₃Al₃C₅ ending in AlC, Al at 2.0 Å, C at 2.7 Å, which ranks 0.68 J/m² behind: contact potential +0.35 eV and work of separation 1.31 J/m² (its joined cell's furthest atom, of Sn, moved 1.43 Å; less sure, for a rearranged joined cell)"], "bonding": "shortest distance across 2.73 Å (Al–Sn, the film's atom first); contacts within 1.17 times their covalent radii and 0.7 Å of both atoms' shortest: Al–Sn 10.3 per nm² at 2.73–2.77 Å", "structure": {"cell_A": [[-3.85, 4.386, 0.0], [-4.997, -4.386, 0.0], [0.0, 0.0, 40.32]], "symbols": "Sn Sn Sn Sn Sn Sn Sn Sn Sn Sn Sn Sn Sn Sn Sn Sn Sn Sn Sn Sn Al C Al C Zr C Zr C Zr C Al Al C Al C Zr C Zr C Zr C Al Al C Al C Zr C Zr C Zr C Al Al C Al C Zr C Zr C Zr C Al", "substrate_atoms": 20, "positions_from_the_learned_potential_A": [[-4.89, -0.41, 7.03], [-2.7, 1.5, 7.64], [-6.0, -1.39, 9.7], [-3.78, 0.56, 10.37], [-2.13, 2.01, 12.5], [-4.92, -0.43, 13.2], [-3.75, 0.59, 15.74], [-6.48, -1.79, 15.66], [-4.56, -0.12, 18.5], [-6.9, -2.18, 18.53], [-4.31, 3.97, 7.03], [-7.13, 1.5, 7.64], [-5.43, 3.0, 9.7], [-8.21, 0.56, 10.37], [-2.7, -2.37, 12.5], [-0.49, -0.43, 13.2], [-3.84, -3.36, 15.51], [-1.57, -1.37, 15.82], [-4.62, 3.71, 18.53], [-3.45, -3.03, 18.48], [-3.66, 2.01, 33.29], [-5.56, 1.65, 33.08], [-5.56, 1.65, 31.12], [-3.67, 2.02, 30.24], [-1.1, -0.9, 28.81], [-5.56, 1.65, 27.56], [-3.67, 2.02, 26.16], [-1.1, -0.91, 24.78], [-5.55, 1.64, 23.5], [-3.67, 2.01, 22.0], [-1.11, -0.92, 21.23], [-6.16, -0.18, 33.29], [-8.06, -0.54, 33.08], [-8.06, -0.54, 31.12], [-6.17, -0.18, 30.24], [-3.6, -3.1, 28.81], [-8.06, -0.54, 27.56], [-6.17, -0.18, 26.16], [-3.6, -3.1, 24.78], [-8.06, -0.55, 23.49], [-6.16, -0.17, 22.0], [-3.6, -3.1, 21.23], [-2.99, -1.28, 33.29], [-4.89, -1.64, 33.08], [-4.88, -1.64, 31.12], [-2.99, -1.27, 30.24], [-4.28, 0.19, 28.81], [-4.88, -1.64, 27.56], [-2.99, -1.27, 26.16], [-4.27, 0.19, 24.78], [-4.88, -1.64, 23.49], [-2.99, -1.27, 21.99], [-4.27, 0.2, 21.22], [-5.49, -3.47, 33.29], [-2.39, 0.56, 33.08], [-2.39, 0.56, 31.12], [-5.49, -3.47, 30.24], [-6.78, -2.0, 28.81], [-2.39, 0.55, 27.56], [-5.49, -3.46, 26.16], [-6.77, -2.01, 24.78], [-2.38, 0.55, 23.49], [-5.49, -3.47, 22.0], [-6.77, -2.0, 21.24]], "relaxed_positions_A": [[-4.89, -0.41, 7.03], [-2.7, 1.5, 7.64], [-6.0, -1.39, 9.7], [-3.78, 0.56, 10.37], [-2.13, 2.01, 12.5], [-4.92, -0.43, 13.2], [-3.76, 0.59, 15.71], [-6.46, -1.78, 15.65], [-4.59, -0.14, 18.48], [-6.91, -2.18, 18.52], [-4.31, 3.97, 7.03], [-7.13, 1.5, 7.64], [-5.43, 3.0, 9.7], [-8.21, 0.56, 10.37], [-2.7, -2.37, 12.5], [-0.49, -0.43, 13.2], [-3.87, -3.38, 15.48], [-1.57, -1.37, 15.84], [-4.57, 3.76, 18.53], [-3.41, -2.99, 18.46], [-3.65, 2.01, 33.29], [-5.55, 1.65, 33.08], [-5.55, 1.65, 31.12], [-3.66, 2.01, 30.24], [-1.09, -0.91, 28.81], [-5.55, 1.64, 27.56], [-3.66, 2.01, 26.16], [-1.09, -0.91, 24.79], [-5.55, 1.64, 23.5], [-3.66, 2.01, 22.0], [-1.1, -0.92, 21.22], [-6.15, -0.19, 33.29], [-8.05, -0.55, 33.08], [-8.05, -0.55, 31.12], [-6.16, -0.18, 30.24], [-3.59, -3.1, 28.81], [-8.05, -0.55, 27.56], [-6.16, -0.18, 26.17], [-3.59, -3.11, 24.79], [-8.05, -0.55, 23.5], [-6.16, -0.18, 22.0], [-3.59, -3.1, 21.23], [-2.98, -1.28, 33.29], [-4.88, -1.64, 33.08], [-4.87, -1.64, 31.12], [-2.98, -1.28, 30.24], [-4.27, 0.19, 28.81], [-4.87, -1.65, 27.56], [-2.98, -1.28, 26.16], [-4.27, 0.18, 24.79], [-4.87, -1.65, 23.5], [-2.98, -1.28, 22.0], [-4.27, 0.19, 21.21], [-5.48, -3.48, 33.29], [-2.38, 0.55, 33.08], [-2.38, 0.55, 31.12], [-5.48, -3.47, 30.24], [-6.77, -2.01, 28.81], [-2.38, 0.55, 27.56], [-5.48, -3.47, 26.17], [-6.77, -2.01, 24.79], [-2.37, 0.54, 23.5], [-5.48, -3.47, 22.01], [-6.77, -2.01, 21.24]], "largest_force_eV_per_A": 0.037}, "notes_on_the_results": {"warnings": ["Zr₃Al₃C₅ has few states at its Fermi level, which its faces, strain or doping can therefore move, and it's calculated without spin–orbit coupling.", "In the joined cell, through much of the slab of Sn, some distances between neighbours have changed by about 0.5 Å beyond any strain, so it may no longer have the structure that is named."]}, "run_times": ["structure search with the learned potential PET-MAD and D3 (64 atoms): 100 s on 16 vCPUs (Intel Xeon).", "r²SCAN+rVV10 relaxation of a slab in our DFT code, 5 runs (20 to 64 atoms): 32 to 111 s each on 16 vCPUs (AMD EPYC, Intel Xeon).", "r²SCAN+rVV10 single point of a slab in our DFT code, 5 runs (20 to 64 atoms): 64 to 366 s each on 16 vCPUs (AMD EPYC, Intel Xeon)."]}